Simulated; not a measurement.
{"formula": "Y2HfS5", "space_group": "Pnma", "property": "elastic stiffness", "method": {"name": "r²SCAN, from the stresses under strains of about 1% with the atoms relaxed, at 0 K", "program": "dft", "known_error": "In our tests of r²SCAN on semiconductors and insulators without moments, the bulk modulus was typically 6% from the measured one (167 crystals), and the shear modulus 4%, mostly too high (57)."}, "notes": ["The constants are the independent ones, in Voigt's notation, with x along a and y in the plane of a and b.", "The first three moduli are a polycrystal's, as Hill's means of Reuss's and Voigt's bounds, and they give the sound speeds and the Debye temperature. The hydrostatic bulk modulus is a single crystal's, in the limit of zero pressure. The minimum conductivity is Cahill's estimate of what vibrations alone would carry in the same solid fully disordered, at high temperature, and isn't the crystal's.", "An elastically stable crystal can still have unstable vibrations.", "The values leave out spin–orbit coupling.", "The remaining notes are on the crystal's structure and ground state.", "The gap in r²SCAN is typically 20 to 30% too narrow, by our tests."], "values": {"bulk_modulus_GPa": 91.8, "shear_modulus_GPa": 49.7, "young_modulus_GPa": 126, "poisson_ratio": 0.27, "elastically_stable": true, "elastic_constants_GPa": {"C11": 135, "C12": 68.6, "C13": 56.4, "C22": 175, "C23": 59.8, "C33": 152, "C44": 54.1, "C55": 52.7, "C66": 51.1}, "density_g_per_cm3": 5.29, "hydrostatic_bulk_modulus_GPa": 91.1, "bulk_modulus_bounds_GPa": [91.1, 92.4], "shear_modulus_bounds_GPa": [49.4, 50.1], "universal_anisotropy_index": 0.09, "bulk_over_shear_modulus": 1.85, "young_moduli_along_x_y_z_GPa": [100, 133, 121], "linear_compressibilities_along_x_y_z_per_TPa": [4.42, 2.64, 3.9], "longitudinal_sound_speed_km_per_s": 5.47, "transverse_sound_speed_km_per_s": 3.07, "mean_sound_speed_km_per_s": 3.41, "debye_temperature_K": 373, "minimum_lattice_thermal_conductivity_W_per_m_K": 0.87}, "structure": {"cell": {"a": 11.546, "b": 7.736, "c": 7.257}, "sites": [["Y", "8d", 0.1788, 0.0026, 0.0217], ["Hf", "4c", 0.4946, 0.25, 0.0749], ["S", "4c", 0.2069, 0.25, 0.3109], ["S", "4c", 0.3192, 0.25, 0.8326], ["S", "4c", 0.4965, 0.25, 0.4466], ["S", "8d", 0.0933, 0.0357, 0.6602]], "relaxed_in": "r²SCAN", "starting_structure": "a measured one from the Crystallography Open Database"}, "ground_state": {"method": "r²SCAN", "program": "dft", "energy_above_hull_meV_per_atom": 12, "magnetic_order": "none"}, "run_times": {"this_property": ["r²SCAN relaxation in a fixed cell for the elastic constants, 7 runs (32 atoms, 36 k-points): from 21 s (3 steps) to 58 s (4 steps) on 16 vCPUs (AMD EPYC), summing to 4.4 min."]}}